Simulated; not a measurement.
{"formula": "K3VMo3O13·2H2O", "space_group": "C2/m", "property": "band gap", "method": {"name": "HSE06, without phonons or spin–orbit coupling, but for the values that name the coupling", "program": "dft"}, "structure": {"cell": {"a": 14.711, "b": 12.765, "c": 9.295, "beta": 128.56}, "sites": [["K", "2a", 0, 0, 0], ["K", "2d", 0, 0.5, 0.5], ["K", "8j", 0.2143, 0.1943, 0.2712], ["V", "4i", 0.117, 0, 0.4932], ["Mo", "4i", 0.2715, 0, 0.9636], ["Mo", "8j", 0.066, 0.1763, 0.7275], ["O", "4i", 0.059, 0, 0.693], ["O", "4i", 0.1518, 0, 0.3591], ["O", "4i", 0.2359, 0, 0.11], ["O", "4i", 0.2507, 0, 0.7098], ["O", "4i", 0.4201, 0, 0.1048], ["O", "8j", 0.0386, 0.1754, 0.8826], ["O", "8j", 0.0796, 0.306, 0.6946], ["O", "8j", 0.0871, 0.1451, 0.4971], ["O", "8j", 0.1321, 0.3637, 0.3553], ["O", "8j", 0.2272, 0.1418, 0.883], ["H", "8j", 0.0491, 0.3741, 0.2664], ["H", "8j", 0.1655, 0.4156, 0.323]], "relaxed_in": "r²SCAN", "starting_structure": "a measured one from the Crystallography Open Database"}, "values": {"band_gap_eV": 4.46, "gap_type": "direct", "valence_top_at": "Γ", "conduction_bottom_at": "Γ", "least_direct_gap_eV": 4.46, "band_gap_with_spin_orbit_eV": 4.46}, "ground_state": {"method": "r²SCAN", "program": "dft", "energy_above_hull_meV_per_atom": 8, "band_gap_eV": 3.23, "magnetic_order": "none"}, "notes_on_the_results": {"notes": ["Spin–orbit coupling doesn't change the gap in r²SCAN on this structure, and so is taken not to change HSE06's."], "on_the_method": {"known_error": "In our tests on 35 oxides of early transition metals to which it gave over 4 eV, HSE06's gap was always wider than the measured one, mostly an edge of absorption, by 1.0 eV on average."}}, "run_times": {"this_property": ["HSE06 single point (52 atoms, 2×2×2 k-mesh): 17 s on 32 vCPUs (AMD EPYC).", "r²SCAN+SOC single point with band energies (52 atoms, 18 k-points, with a search for the band edges over many further k-points): 47 s on 16 vCPUs (AMD EPYC).", "Together these used 22 vCPU-minutes.", "Of these, the runs added for a study of the band edges with spin–orbit coupling (methods run: r²SCAN+SOC) used 13 vCPU-minutes.", "A calculation may also rest on runs that weren't added for it."]}}